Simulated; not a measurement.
{"material": "amorphous Hf₈₅Lu₉Si₆ oxynitride with 50% N", "nominal_atomic_percent": {"Hf": 33.15, "Lu": 3.51, "N": 30.5, "O": 30.5, "Si": 2.34}, "how_its_cells_were_made": "The learned potential PET-MAD-S 1.6 cooled 6 melts of about 100 atoms (starting temperature 4300 to 4500 K) at 97 to 300 K/ps, with its pressure corrected to DFT's, to 45% of their starting temperature, and then to 300 K in a few ps. VASP, in r²SCAN+rVV10 without spin, then relaxed each glass's atoms and volume at 0 K. Springs kept the hot anions from pairing. So fast a quench leaves more disorder than a real glass has, and the composition may really crystallise or unmix.", "cell": "Number 1 of 6. One cell's values scatter about the glass's.", "atoms_in_the_cell": {"Hf": 33, "Lu": 4, "N": 30, "O": 31, "Si": 2}, "structure": {"method": "A learned potential's quench, last relaxed in r²SCAN+rVV10 by our DFT code.", "cubic_cell_side_angstrom": 10.983, "positions_angstrom": {"Hf": [[7.63, 6.87, 10.51], [10.67, 7.58, 9.8], [6.2, 7.48, 2.19], [1.71, 3.73, 0.68], [6.0, 4.16, 5.05], [8.46, 9.5, 4.35], [9.69, 4.32, 10.02], [6.33, 5.51, 7.93], [4.46, 6.04, 0.14], [8.35, 8.5, 7.73], [2.87, 5.87, 2.85], [10.59, 6.63, 2.18], [1.08, 10.35, 10.64], [3.55, 7.77, 7.15], [0.42, 9.28, 7.11], [5.81, 7.57, 5.01], [1.02, 2.23, 8.11], [9.57, 1.81, 1.15], [3.4, 4.34, 8.29], [8.3, 10.0, 0.26], [5.0, 1.8, 6.99], [2.39, 0.6, 3.08], [5.11, 9.57, 9.87], [3.44, 8.93, 1.36], [2.57, 8.72, 4.37], [3.47, 1.52, 10.39], [10.52, 3.62, 4.06], [10.81, 0.69, 5.13], [2.74, 3.03, 5.32], [7.65, 4.52, 2.17], [8.46, 3.03, 6.87], [5.2, 10.65, 4.46], [10.96, 9.57, 2.51]], "Lu": [[6.67, 1.94, 10.58], [8.78, 6.32, 4.98], [0.66, 5.98, 7.06], [4.38, 3.0, 2.48]], "N": [[6.87, 10.74, 9.84], [6.48, 3.07, 3.13], [3.94, 10.23, 3.02], [7.65, 8.11, 5.79], [10.79, 3.19, 0.32], [4.36, 9.02, 5.52], [1.26, 10.31, 4.24], [4.24, 7.47, 3.07], [2.37, 3.33, 9.75], [3.55, 10.44, 10.76], [4.09, 1.49, 4.74], [6.45, 5.77, 0.98], [4.9, 5.23, 9.36], [7.64, 4.85, 6.33], [1.21, 2.25, 4.14], [9.8, 2.43, 5.54], [6.74, 5.97, 3.81], [1.75, 8.03, 6.17], [1.73, 10.13, 1.62], [10.2, 10.79, 0.59], [4.86, 3.89, 6.86], [8.83, 8.44, 9.86], [7.63, 0.85, 1.37], [9.63, 8.07, 3.42], [0.91, 9.04, 9.11], [5.23, 8.13, 0.32], [10.15, 7.64, 7.51], [3.56, 4.66, 1.36], [9.02, 2.6, 2.92], [3.71, 4.47, 4.18]], "O": [[7.58, 1.9, 8.43], [2.74, 7.1, 0.74], [9.87, 9.92, 5.79], [7.92, 5.2, 9.25], [6.11, 0.04, 7.15], [6.51, 9.03, 3.62], [7.77, 8.35, 1.25], [10.1, 3.14, 8.35], [7.18, 0.45, 4.05], [6.74, 7.43, 8.62], [8.17, 3.34, 0.31], [6.75, 2.41, 5.89], [2.96, 1.93, 7.22], [0.95, 5.01, 2.32], [5.11, 6.54, 6.57], [1.61, 3.93, 6.93], [4.01, 9.09, 8.4], [0.06, 5.65, 9.25], [0.0, 8.1, 0.83], [8.63, 10.48, 7.86], [1.46, 0.99, 9.65], [4.9, 1.77, 9.03], [9.75, 10.92, 3.41], [1.38, 7.51, 3.17], [2.46, 2.01, 1.44], [9.33, 5.23, 3.07], [10.68, 5.26, 5.28], [0.59, 0.51, 7.03], [9.39, 6.01, 0.4], [2.63, 6.16, 7.98], [4.92, 2.1, 0.65]], "Si": [[7.54, 1.64, 2.96], [7.3, 0.28, 8.26]]}}, "density": {"method": "The volume that VASP's r²SCAN+rVV10 gave after the learned potential's quench.", "known_error": "It was 4% from the measured density (root mean square) in 45 oxide glasses and dense films.", "g_per_cm3": 9.48}, "thermal_conductivity": {"method": "Calculated by the harmonic theory of Allen and Feldman, in r²SCAN+rVV10 without spin, by our plane-wave PAW DFT code. That relaxed the cell's atoms again at its volume, to 0.003 eV/Å, and found its force constants by perturbation theory, at 500 eV and Γ. They were interpolated to 4×4×4 wavevectors, with the long-ranged forces of the Born charges. A mode's diffusivity sums its couplings to the others by the heat flux, and we gave that sum's delta function a Gaussian's standard deviation of 1.1 meV, which is four spacings of the lower half of the modes. The modes have Bose–Einstein statistics, and the structure is frozen at every temperature. Anharmonicity, the long free paths of sound waves, any electrons' heat and a film's interfaces are left out.", "known_error": "It usually reads low, and it failed its check on films. For about 55 bulk oxide glasses at room temperature, it gave a median 0.8 of the measured value, and 0.65 to 1.1 for eight in ten. About a quarter of those were measured as diffusivities, which we multiplied by our own heat capacities. For 19 oxide and nitride films the median was 0.8 too, but that range was 0.5 to 1.6, and it predicted the changes between one laboratory's films no better than assuming none. In–Zn and In–Ga–Zn oxides read 0.45 to 0.75, and no oxide of Hf or Zr could be checked. Other temperatures are nearly unchecked, and the cold values can be much lower still, as Si₃N₄'s was at 100 K.", "at_300_k_w_per_m_k": 0.742, "along_x_y_and_z_at_300_k_w_per_m_k": [0.727, 0.752, 0.748], "by_temperature_w_per_m_k": {"100 K": 0.387, "150 K": 0.512, "200 K": 0.611, "250 K": 0.687, "300 K": 0.742, "400 K": 0.814, "500 K": 0.854, "600 K": 0.879}}, "dielectric_response": {"method": "Perturbation theory in r²SCAN+rVV10 by our DFT code, on a shifted 2×2×2 mesh, with the ions' part from the harmonic modes at Γ. One soft mode can dominate that part in a cell.", "known_error": "These weren't themselves checked against measurements. In 356 oxide cells both constants were a median 2% above those of a method in VASP, whose static constant erred by about 25% against measured oxides. That one was 1.6 to 1.8 times too high for five of nine films with much La or Zr, and only 0.4 to 0.6 of the four highest measured constants, those of Nb₂O₅, SrTa₂O₆, LaLuO₃ and a bismuth borate.", "electronic_dielectric_constant": 5.66, "static_dielectric_constant": 22.5, "mean_born_charges_e": {"Hf": 4.73, "Lu": 3.66, "N": -3.23, "O": -2.61, "Si": 3.5}}, "notes_on_the_results": {"remarks": ["2 of the 6 melts showed Bragg peaks at first, and ended amorphous only when cooled again, faster."]}, "run_times": ["r²SCAN+rVV10 relaxation, perturbation theory with a field and Allen–Feldman sums in our DFT code (100 atoms): 919 s on 16 vCPUs (AMD EPYC)."]}